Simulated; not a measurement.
{"fragment": "AlClI", "formula": "AlClI", "face": "IrAl(110)", "about": "Part of a network of reactions for the thermal atomic layer deposition of IrAl on itself. The slab was cut from the crystal at rev-vdW-DF2's lattice (a = 3.006 Å), and is 6.5 Å thick, with its lowest 50% of atoms held and Al and Ir outermost. In rev-vdW-DF2 it had the lowest surface energy, by only 1 to 3%, of 8 endings of 5 low-index faces that aren't polar, each in its smallest cell, at chemical potentials midway between those of the film's equilibria with its two neighbouring solids. In rev-vdW-DF2's tests of this slab with Cl, CO and an adatom, a finer k-mesh than the energies' moved an energy of adsorption by up to 0.04 eV (2.2%), a wider cell (where the site was the same) by 0.02 eV (1.0%), and more held layers by 0.08 eV (4.1%), where the percentages are of those energies' mean size.", "method": "Plane-wave PAW DFT. rev-vdW-DF2 made the structures and vibrations, from starts that learned potentials proposed, and r²SCAN+rVV10, optB88-vdW and RPBE are single points on those structures. optB88-vdW is close kin to rev-vdW-DF2, so their agreement shows little, and RPBE has no dispersion, so it binds large fragments too weakly. A star marks what is adsorbed. Each fragment is alone in its cell on a clean face, where a film that grows is crowded and rough. Energies are electronic, with no zero-point energy unless they say so. The slab is Al32Ir32, with its lowest 32 atoms held, in a cell of 1.02 nm² by 25 Å, with a dipole correction. Its k-mesh is 2×2 shifted for structures and 3×3 for energies, which are extrapolated from a Gaussian smearing of 0.2 eV. Each energy had a search for lower electronic states. rev-vdW-DF2's also tested for a magnet, and the other methods have spin only where it found one. Free molecules and solids were relaxed in rev-vdW-DF2 too, in cells and meshes of their own, and each method has one cutoff for them and the slab. Atoms count as bonded within 1.22 times the sum of their covalent radii plus 0.1 Å, and hollows of different stacking aren't told apart. Wavenumbers are with the slab held still, so by the reduced mass the stretch of a bond to one of its atoms is too low, by up to about half where that atom is much the lighter.", "search": "The learned potential PET-MAD relaxed 112 starts, which were made by docking it at random sites. It then tried 64 changes to the lowest. Another learned potential relaxed 144 more starts. DFT relaxed 6 of the proposed structures.", "known_errors": ["Against 9 binding energies of H, O and small molecules on Ru, Rh and Ir, derived from measurements, the mean absolute error was 0.33 eV (29% of the mean size) in rev-vdW-DF2, 0.49 (43%) in r²SCAN+rVV10, 0.33 (29%) in optB88-vdW and 0.29 (25%) in RPBE. In rev-vdW-DF2, all of them were too strong. RPBE's error is mostly that of NH₃ and two alkanes, which it binds too weakly or not at all. In rev-vdW-DF2, 7 differences between them of over 0.2 eV (0.61 on average) were 25% off, and 100% had the right sign. So rev-vdW-DF2 missed our pass mark (0.2 eV and 25%, with differences under 50% off and 85% right in sign). Trends between faces are barely tested. No measured case had a halogen, a precursor or a large ligand, or was on Mo or a compound.", "In all 26 whole reactions that were checked against tabulated enthalpies (of metal halides, carbonyls and RuO₄), all four methods put the way from the gaseous precursor to the film too far uphill, by a mean 1.6 to 1.9 eV a molecule (47% to 57% of the mean size). Their spread doesn't show this error, and how it's shared among the steps is unknown.", "A random 75 early fragments were searched again, about three times as hard and from another seed. In rev-vdW-DF2 that found a state over 0.1 eV lower (3% of a mean formation energy) in 6 of them, by at most 0.8 eV. The larger ones among them had had about 50 to 65 starts on PET-MAD, where later ones have 112."], "first_starts_that_became_something_else_on_PET-MAD": {"AlCl* + I*": 52, "AlI* + Cl*": 5, "Al* + Cl* + I*": 2}, "formation_energy_eV": {"reaction": "Al(solid) + HCl(g) + HI(g) → AlClI* + H2(g)", "rev-vdW-DF2": -4.24, "r²SCAN+rVV10": -4.55, "optB88-vdW": -4.38, "RPBE": -3.47, "range": "1.08 eV, 26% of their mean size (0.31 eV without RPBE)", "signs": "agree"}, "in_rev-vdW-DF2": {"bonded": "Al to 2 Al and 1 Ir; I to 1 Ir", "bonds_to_the_slab_Å": {"Al1–Ir(s)": [2.35], "Al1–Al(s)": [3.07, 3.12], "I3–Ir(s)": [2.77]}, "own_bonds_Å": {"Al1–Cl2": 2.1, "Al1–I3": 2.8}, "bader_charge_e": 0.7, "bader_charges_e": {"Al1": 1.92, "Cl2": -0.8, "I3": -0.42}, "work_function_eV": {"clean": 5.22, "with_it": 5.21}, "d_band_centre_of_the_bonded_atoms_when_clean_eV": -1.69, "largest_move_of_a_slab_atom_Å": 0.16, "wavenumbers_cm-1": "18 34 57 82 109 123 153 258 559", "poses_and_their_eV_above_it_on_the_structures_mesh": [["Al to 2 Al and 1 Ir; I to 1 Ir", 0.0], ["Al to 1 Ir; I to 1 Ir", 0.04], ["Al to 1 Ir; Cl to 1 Ir", 0.44]], "structure_Å": "Al1 0.00 0.00 2.09; Cl2 0.56 -0.48 4.06; I3 -2.24 1.63 2.48; Al(s) -0.26 2.17 -0.14; Al(s) -2.07 -0.38 -0.15; Ir(s) 0.56 -0.32 -0.17; Ir(s) -2.91 2.13 -0.17"}, "doubts": ["Some of these results are doubtful; see the notes after them."], "notes_on_the_results": {"doubts": ["In DFT 1 of its 6 starts didn't stay whole, and the lowest of those became AlCl* + I*, so this minimum may be a high and short-lived one, whose energy is no guide to how strongly the face binds it."]}, "run_times": ["a search for a fragment's poses with the learned potential PET-MAD (67 atoms): 249 s on 16 vCPUs (Intel Xeon).", "relaxations with a learned potential, and not DFT (67 atoms): 16 s on one shared H100.", "rev-vdW-DF2 relaxation of a slab, 7 runs (64 to 67 atoms): 18 to 377 s each on 16 vCPUs (AMD EPYC, Intel Xeon).", "rev-vdW-DF2 single point on a slab, with a search for lower electronic states, 4 runs (64 to 67 atoms): 13 to 281 s each on 16 vCPUs (AMD EPYC).", "r²SCAN+rVV10 single point on a slab, with a search for lower electronic states, 2 runs (64 to 67 atoms): 79 to 135 s each on 16 vCPUs (AMD EPYC, Intel Xeon).", "optB88-vdW single point on a slab, with a search for lower electronic states, 2 runs (64 to 67 atoms): 30 to 53 s each on 16 vCPUs (AMD EPYC).", "RPBE single point on a slab, with a search for lower electronic states, 2 runs (64 to 67 atoms): 19 to 23 s each on 16 vCPUs (AMD EPYC).", "rev-vdW-DF2 force constants of an adsorbate by finite differences in the DFT code (67 atoms): 578 s on 16 vCPUs (Intel Xeon)."]}